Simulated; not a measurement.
{"formula": "Fe3B7O13I", "space_group": "F-43c", "property": "effective masses", "method": {"name": "r²SCAN+U without spin–orbit coupling or phonons, as the bare bands' conductivity masses, averaged over each edge's carriers at 300 K", "program": "The DFT code and BoltzTraP2 26.3.1"}, "notes": ["The distance to the next band is the least at one k-point, among the states within 0.1 eV of the edge.", "The masses are averaged over magnetic domains.", "Spin–orbit coupling on its heavy atoms can change the masses markedly.", "The moments are held in their order, which a real crystal may have lost at 300 K. Another order, even of nearly the same energy, can halve or double a heavy mass.", "Values are capped at 50 mₑ. A heavier mass is only rough, and the interpolation's noise can make it far too light.", "These masses can depend strongly on the U, and with the same U two codes differed by a quarter in one of our tests. Real carriers in such a crystal may hop as small polarons, which are left out.", "Coordinates of k are in the reciprocal axes of the conventional cell.", "The remaining notes are on the crystal's structure and ground state.", "A real form can lie above another if it is made at high pressure or temperature. DFT can also misrank two forms, as r²SCAN puts rutile above anatase, and hcp Co above bcc.", "In our tests on oxides, the gap in r²SCAN with a U missed measured ones by 0.5 eV on average, and was about as often too wide as too narrow.", "r²SCAN+U can choose the wrong magnetic order, or give one to a crystal that really has none."], "caution": "Some of these results are doubtful; see the notes after them.", "structure": {"cell": {"a": 12.215}, "sites": [["Fe", "24c", 0, 0.25, 0.25], ["B", "24d", 0.25, 0, 0], ["B", "32e", 0.0797, 0.0797, 0.0797], ["O", "8a", 0, 0, 0], ["O", "96h", 0.0202, 0.0953, 0.1796], ["I", "8b", 0.25, 0.25, 0.25]], "relaxed_in": "r²SCAN+U (U = 2.5 eV on Fe)", "starting_structure": "a calculated one from the Materials Project"}, "values": {"electron_mass_mₑ": "over 50", "electron_density_of_states_mass_mₑ": 25, "effective_density_of_conduction_states_at_300_K_per_cm3": 3.2e+21, "conduction_bottom_at": "near k = (0.43, 0.43, 0.43)", "distance_to_the_next_conduction_band_of_its_spin_eV": 0.0, "hole_mass_mₑ": "over 50", "hole_density_of_states_mass_mₑ": 26, "effective_density_of_valence_states_at_300_K_per_cm3": 3.4e+21, "valence_top_at": "near k = (0.43, 0.43, 0.43)", "distance_to_the_next_valence_band_of_its_spin_eV": 0.0}, "ground_state": {"method": "r²SCAN+U", "program": "dft", "energy_above_hull_meV_per_atom": 6, "magnetic_order": "antiferromagnetic"}, "notes_on_the_results": {"notes": ["Electrons, whose edge lies at a point near k = (0.43, 0.43, 0.43): 53 mₑ in all directions. Their density-of-states mass, with all bands and valleys, is 25.2 mₑ. At the edge's own wavevector, the next band of its spin lies 0.02 eV higher. Among the states within 0.1 eV of the edge, that vertical distance falls to zero.", "Holes, whose edge lies at a point near k = (0.43, 0.43, 0.43): 62 mₑ in all directions. Their density-of-states mass, with all bands and valleys, is 26.4 mₑ. At the edge's own wavevector, the next band of its spin lies 0.04 eV lower. Among the states within 0.1 eV of the edge, that vertical distance falls to zero.", "The remaining notes are on the crystal's structure and ground state.", "The crystal lies 6 meV per atom above another structure of this formula, one from the Materials Project in space group R3c."], "on_the_method": {"known_error": "We have no test on magnets or on bands as narrow as its electrons' and holes', whose masses depend strongly on the functional and the U, and whose real carriers often hop as small polarons."}}, "run_times": {"this_property": ["r²SCAN+U single point with band energies, 5 runs (48 atoms, 5×5×5 k-mesh, spin-polarised): from 1.8 min (bands at 1 k-point) to 10 min (bands at 320 k-points) on 16 vCPUs (AMD EPYC), summing to 24 min.", "BoltzTraP2, band interpolation and Boltzmann transport (48 atoms, 18 bands, 79 irreducible k-points): 8 s on 4 vCPUs (AMD EPYC).", "Together these used 6.5 vCPU-hours."]}}